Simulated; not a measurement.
{"step": "Si–H + H on an anion → bare Si + H₂, in a cell of charge +1", "site": "a dangling bond on Si, backed by three Si", "place": "0.8 Å into the Si₀.₇₅Ge₀.₂₅ from interface 2, strained Si₀.₇₅Ge₀.₂₅(001) under SiO₂", "stack": "SiO₂ on strained Si₀.₇₅Ge₀.₂₅(001)", "series": ["H that takes the H off one passivated site (at H110, a dangling bond on Si, backed by three Si) in a stack of SiO₂ on strained Si₀.₇₅Ge₀.₂₅(001), by that H", "the step X–H + H on an anion → bare X + H₂, in a cell of charge +1 (X is the site's own atom), at the dangling bonds in a stack of SiO₂ on strained Si₀.₇₅Ge₀.₂₅(001)", "X–H + H on an anion → bare X + H₂, in a cell of charge +1 (X is the site's own atom), at the dangling bond that H110 leaves in a stack of SiO₂ on Si(001) (model 3), and in stacks of the same bonding, by the channel's share of Ge"], "model": "The clean cell has 208 atoms and is 10.9 × 10.9 Å in the plane. It repeats 18 Å of Si₀.₇₅Ge₀.₂₅ and 12 Å of amorphous SiO₂, with no vacuum. In the plane the Si₀.₇₅Ge₀.₂₅ has r²SCAN's lattice constant of Si (a = 5.444 Å). The alloy is ordered, but its atoms that bond to the film's anions are all Si, and so are those that bear H. Its band edges are those of a 16-atom cell of another order, which in r²SCAN lay within 0.06 eV (about 10% of the gap) of the mean of six random 64-atom ones. The film is one small, fully bonded network of about 2.2 g/cm³, which stands in for the glass. The channel's atoms with one, two and three bonds to O number 2, 5 and 2 at interface 1, and 2, 5 and 0 at interface 2. The cell has the bonds of a model of SiO₂ on Si(001). That is one of 48 networks that were annealed by switching bonds under a model of springs, with six H atoms on chosen sorts of site. The learned potential PET-MAD relaxed the lowest, and r²SCAN chose among eight for a low energy, a clean gap, a small field in the channel and a usual density. The cell was aged until 47 anneals and pushes with PET-MAD proposed nothing that r²SCAN put 0.01 eV lower. r²SCAN then relaxed its atoms and its period. A real interface has many local structures, and this is only one. The disorder of so small a cell leaves a built-in field of about 0.5 V/nm in the film, in HSE06, which shifts its levels with depth. The alloy's order has two planes of pure Si and two of half Ge in turn, which a trend with depth will follow. The three planes beside interface 2 have no Ge.", "method": "Plane-wave PAW DFT in our DFT code, with waves that fade out about a cutoff of 510 eV and end at 561, the one k-point (¼, ¼, ¼) and 0.01 eV of Gaussian smearing. A model of springs sketched routes for this step, with its possible partners and the sides from which they meet. A learned potential followed those, and proposed 4 routes. The meta-GGA r²SCAN took a single point at each one's top, and relaxed the ends of each, with all atoms free in a fixed lattice. It ran a climbing-image nudged elastic band of five inner images on 2 of them, and the one with about the lowest top is given, with a preference for the named bonds and for low ends. The screened hybrid HSE06 then relaxed that route's ends and band again. The values in the double range-separated hybrid HISS are single points on HSE06's structures. A charge's periodic images are removed by this study's own solution of Komsa and Pasquarello's model for layered dielectrics. A band edge is the bulk's in the same functional, lined up by the potential in its layer. Every functional's start, top and end were solved with a search for lower electronic states. This is one step at one site of one model, and another mechanism can be lower. The energies have no vibrations, tunnelling or temperature.", "known_errors": "Against 10 measured activation energies of H₂'s reaction with dangling bonds and of the H's loss, with zero-point terms, HSE06 was 0.35 eV off on average (16% of their size). That missed our marks, but beat predicting no change between like cases. The others' mean misses were: HISS 0.36 eV (17%), r²SCAN 0.39 eV (18%). At the Si and Ge of a channel, its barriers counted from H₂ in the gas were on average 0.33 eV too low (21%), and its energies to free an H atom 0.48 eV too high (18%). Some of the measured barriers count from H₂ dissolved in the oxide, which could move that first error by 0.1 eV (6%) either way. Those are all in Si, SiGe, SiC or SiO₂, and no other material's, passivant's or step's energy was checked. In 162 cases drawn at random, a wider search from another seed found a top over 0.1 eV lower in r²SCAN for 11, by up to 1.05 eV (65% of its barrier). In 124 cases, VASP's r²SCAN barrier on the same structures differed by 0.01 eV on average (0.9%). A site alone was relaxed once from the clean stack's structure, with no search for lower forms. ", "notes": ["In HSE06 and r²SCAN the end's H₂ is stretched, so it is bound to the site and not free.", "In r²SCAN another route's start, with the reactants placed otherwise, lies 0.22 eV under this one's, so the barrier from there is that much higher."], "conventions": "The reaction energy is the end's less the start's. Each is this route's own local minimum, with the reactants or the products side by side, and their lowest form can lie well under it. Atoms keep their numbers in the clean stack, but for added ones and the site's own H, which follow those, and z runs across the layers. Each near atom is given in one periodic image, so a bond may cross the cell's edge. An IAO charge is an atom's charge in our DFT code's intrinsic atomic orbitals. This thin cell's gap is wider than the bulk's, so it can hold a carrier on atoms that it would leave in a thick layer.", "bonds_in_HSE06": {"broken": ["Si7–H209", "O186–H210"], "formed": ["H209–H210"]}, "barrier_eV": {"HSE06": 0.27, "HISS": 0.36, "r²SCAN": 0.17}, "reverse_barrier_eV": {"HSE06": 0.26, "HISS": 0.32, "r²SCAN": 0.23}, "reaction_energy_eV": {"HSE06": 0.01, "HISS": 0.04, "r²SCAN": -0.06}, "eV over the neutral dangling bond alone, H₂ in the gas and a hole at the valence edge of Si₀.₇₅Ge₀.₂₅": {"start": {"HSE06": 0.33, "HISS": 0.16, "r²SCAN": 0.67}, "top": {"HSE06": 0.61, "HISS": 0.52, "r²SCAN": 0.84}, "end": {"HSE06": 0.34, "HISS": 0.2, "r²SCAN": 0.61}}, "agreement_of_the_functionals": {"spread_of_the_barrier": "0.19 eV, or 70% of HSE06's barrier", "all_give_the_reaction_energy_one_sign": false}, "paths": {"HSE06": {"distance_along_it_angstrom": [0.0, 0.24, 0.46, 0.73, 1.1, 1.43, 1.75], "uncorrected_energy_eV": [0.0, 0.01, 0.1, 0.3, 0.16, 0.08, 0.07], "lengths_angstrom": {"Si7–H209": [1.51, 1.52, 1.54, 1.64, 1.78, 1.86, 1.9], "O186–H210": [1.01, 1.01, 1.08, 1.38, 1.78, 2.06, 2.15], "H209–H210": [1.4, 1.35, 1.17, 0.91, 0.8, 0.79, 0.78]}}, "r²SCAN": {"distance_along_it_angstrom": [0.0, 0.31, 0.61, 0.93, 1.51, 1.61, 1.79], "uncorrected_energy_eV": [0.0, 0.04, 0.2, 0.11, 0.01, 0.01, 0.01], "lengths_angstrom": {"Si7–H209": [1.52, 1.53, 1.65, 1.77, 1.95, 1.93, 1.96], "O186–H210": [1.02, 1.06, 1.37, 1.72, 2.1, 2.11, 2.17], "H209–H210": [1.35, 1.21, 0.91, 0.81, 0.78, 0.78, 0.78]}}}, "hydrogen's_vibrations_in_r²SCAN": {"moving_atoms_with_all_others_held": ["H209", "H210"], "harmonic_modes_per_cm": {"start": [555, 605, 820, 1268, 1999, 2669], "top": ["373i", 441, 748, 1173, 1536, 2113], "end": [141, 204, 405, 606, 735, 3854]}, "zero_point_energy_to_add_eV": {"barrier": {"H": -0.118, "D": -0.084}, "reverse_barrier": {"H": 0.004, "D": 0.003}, "reaction_energy": {"H": -0.122, "D": -0.086}}}, "rates": {"about": "Estimates as (kT/h) exp(−barrier/kT), with any zero-point term above, and with no entropy or tunnelling. They are for atoms that already lie as at that end, so the supply of a reactant isn't in them. A barrier under 0.15 eV has none, nor has a path with no top between its ends, or an end that is held or that lies over a dip. The isotope ratio is from the harmonic partition functions of the modes above. An error of 0.1 eV is a factor of 18 at 125 °C, and of 6 at 400 °C.", "forward at 125 °C": {"log10_per_second": {"HSE06": 11.0, "HISS": 9.9}, "spread_in_decades": 1.1, "rate_over_that_with_D_for_every_moving_H": 2.9}, "forward at 400 °C": {"log10_per_second": {"HSE06": 12.0, "HISS": 11.3}, "spread_in_decades": 0.7, "rate_over_that_with_D_for_every_moving_H": 2.0}, "reverse at 125 °C": {"log10_per_second": {"HSE06": 9.6, "HISS": 8.8, "r²SCAN": 10.0}, "spread_in_decades": 1.2, "rate_over_that_with_D_for_every_moving_H": 1.8}, "reverse at 400 °C": {"log10_per_second": {"HSE06": 11.2, "HISS": 10.7, "r²SCAN": 11.4}, "spread_in_decades": 0.7, "rate_over_that_with_D_for_every_moving_H": 1.8}}, "electrons_in_HSE06": {"gap of Si₀.₇₅Ge₀.₂₅, eV": 0.91, "start": {"iao_charges": {"H209": -0.14, "H210": 0.4, "Si7": 0.09, "O186": -0.75}}, "top": {"iao_charges": {"H209": -0.07, "H210": 0.27, "Si7": 0.18, "O186": -0.84}}, "end": {"iao_charges": {"H209": 0.1, "H210": 0.11, "Si7": 0.2, "O186": -0.93}, "localised orbitals over the valence edge of Si₀.₇₅Ge₀.₂₅": [{"eV": 0.61, "spin": "both", "filling": 0.0, "largest_shares": {"Si7": 0.21, "Si8": 0.05, "Si24": 0.04, "Si16": 0.04}}]}}, "ends_in_HSE06": {"start": [{"atom": "H209", "bonds_angstrom": {"Si7": 1.511}}, {"atom": "H210", "bonds_angstrom": {"O186": 1.005}}, {"atom": "Si7", "bonds_angstrom": {"H209": 1.511, "Si15": 2.36, "Si16": 2.37, "Si8": 2.414}, "bond_angles_degrees": [100.0, 109.5, 109.9, 110.0, 110.9, 116.2]}, {"atom": "O186", "bonds_angstrom": {"H210": 1.005, "Si128": 1.751, "Si116": 1.757}, "bond_angles_degrees": [104.1, 109.3, 144.2]}], "end": [{"atom": "H209", "bonds_angstrom": {"H210": 0.784}}, {"atom": "H210", "bonds_angstrom": {"H209": 0.784}}, {"atom": "Si7", "bonds_angstrom": {"Si15": 2.341, "Si16": 2.352, "Si8": 2.427}, "bond_angles_degrees": [114.4, 114.5, 114.8]}, {"atom": "O186", "bonds_angstrom": {"Si128": 1.617, "Si116": 1.626}, "bond_angles_degrees": [153.8]}]}, "near_atoms_in_HSE06_angstrom": {"start": {"H210": [0.05, -0.41, -0.22], "H209": [-0.13, 0.79, 0.49], "O186": [-0.22, -1.08, -0.92], "Si7": [0.13, 0.97, 1.96], "Si128": [-1.96, -1.14, -0.8], "Si116": [1.15, -1.42, -1.97], "O175": [-2.16, -1.19, 0.79], "O146": [2.32, -0.57, -1.26], "O167": [-2.5, 0.22, -1.44], "Si16": [0.97, -0.92, 3.11], "O194": [0.71, -0.79, -3.36], "O159": [0.04, 1.77, -3.26], "O185": [2.02, 3.13, 0.28], "O156": [2.97, -2.12, 0.69], "Si139": [3.6, -1.06, -0.33], "O165": [1.39, -3.0, -1.91], "Si8": [1.81, 2.7, 1.88], "O181": [-2.43, -2.5, -1.5], "Si15": [-1.79, 1.77, 3.07], "O170": [-0.98, 3.57, -1.49], "O184": [0.95, -3.71, 1.36], "O161": [-2.77, 3.58, 0.41], "Si24": [2.34, 0.38, 4.5], "Si11": [3.63, 1.77, 3.09], "Si23": [-0.51, 3.12, 4.52], "Si14": [0.93, 4.43, 3.21]}, "top, those over 0.1 Å from the start": {"H210": [0.0, 0.0, 0.0], "H209": [-0.01, 0.83, 0.39], "Si116": [1.08, -1.37, -1.89]}, "end, those over 0.1 Å from the start": {"H210": [0.03, 0.46, 0.32], "H209": [-0.26, 1.19, 0.34], "O186": [-0.29, -1.17, -1.05], "Si7": [0.18, 1.03, 2.18], "O194": [0.81, -0.77, -3.39], "O181": [-2.57, -2.46, -1.51]}}, "other_routes_in_r²SCAN": ["Its top lies 0.15 eV over the given one's."], "run_times": ["r²SCAN relaxation in our DFT code (208 atoms): 37 s on 16 vCPUs (AMD EPYC).", "r²SCAN single point with a search for lower states in our DFT code, 5 runs (207 to 209 atoms): 81 to 124 s each on 16 vCPUs (AMD EPYC, Intel Xeon).", "sketches of the reaction's routes from a model of springs: 4 s on 2 vCPUs (AMD EPYC).", "searches for saddles and their ends with a learned potential, and not DFT (209 atoms): 16 s on one shared H100.", "r²SCAN single point in our DFT code, 4 runs (209 atoms): 29 to 54 s each on 16 vCPUs (AMD EPYC, Intel Xeon).", "r²SCAN relaxation of a reaction's end in our DFT code, 9 runs (207 to 209 atoms): 59 to 202 s each on 16 vCPUs (AMD EPYC, Intel Xeon).", "r²SCAN elastic band in our DFT code, 2 runs (209 atoms): 453 to 687 s each on 16 vCPUs (AMD EPYC).", "HSE06 relaxation in our DFT code (208 atoms): 221 s on 16 vCPUs (AMD EPYC).", "HSE06 single point with a search for lower states in our DFT code (208 atoms): 34 s on one H100.", "HSE06 relaxation of a reaction's end in our DFT code, 3 runs (207 to 209 atoms): 13 to 22 s each on one H200.", "HSE06 elastic band in our DFT code (209 atoms): 64 s on one H200.", "HSE06 single point with a search for lower states in our DFT code, 4 runs (207 to 209 atoms): 27 to 32 s each on one H200.", "HISS single point with a search for lower states in our DFT code, 5 runs (207 to 209 atoms): 41 to 58 s each on one H200.", "r²SCAN displacements of hydrogen in our DFT code, 3 runs (209 atoms): 223 to 241 s each on 16 vCPUs (AMD EPYC)."]}